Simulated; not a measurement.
{"formula": "CsSbH2Cl8", "space_group": "P-1", "property": "orbital make-up of the electronic states", "method": {"name": "r²SCAN+rVV10, with Löwdin's projections of the states", "program": "our DFT code", "known_error": "In our tests on 61 crystals, our DFT code and VASP agreed within 0.05 eV on a centre and 1 point on a share nine times in ten, but another choice of orbitals often changes a share by 10 to 60% of itself, and typically moves a centre by 0.1 eV, or by 0.3 for an early metal's d and 0.7 for a metal's p."}, "notes": ["Our DFT code projects the states on free atoms' orbitals, made orthogonal by Löwdin's method, and our own script averages over energy, so counts and shares are approximate.", "A shell's centre is the mean energy of the middle 80% of its filled states, over all its element's atoms, and its marks are the means around their 10% and 90% points. Its count includes its share of the bonds, so a formally empty shell has one too.", "Energies are from the valence-band top, and states are counted down to −12 eV, or −17 for Cs 5p, Sb 5s, Sb 5p and Cl 3p. A shell may have gaps between its marks, so its centre is a mean and needn't be a level. Weight in a distant band can pull a mark far out, and the centre too.", "The shares of the highest filled and the lowest empty state are means over any states that are degenerate with them. Those within 0.3 eV can differ, since a flatter band nearby can outweigh that state.", "The rest of the states lies in shells that aren't named, such as most elements' outer s, or in no orbital, as between the atoms. Most metals' empty p shells aren't projected on, so their neighbours' counts and shares take in part of that weight.", "The empty d shell of Cs isn't projected on, so the other atoms' shares take in part of that weight.", "These states are calculated without spin–orbit coupling, which would split Cs 5p and Sb 5p.", "The remaining notes are on the crystal's structure and ground state.", "The gap of a halide in r²SCAN+rVV10 is typically 25 to 35% too narrow, by our tests."], "values": {"filled_shells": {"Cs 5p": {"electrons_per_atom": 6.0, "centre_eV": -5.73, "lower_mark_eV": -5.8, "upper_mark_eV": -5.2}, "Sb 5s": {"electrons_per_atom": 1.3, "centre_eV": -10.03, "lower_mark_eV": -15.3, "upper_mark_eV": -7.8}, "Sb 5p": {"electrons_per_atom": 2.2, "centre_eV": null, "lower_mark_eV": null, "upper_mark_eV": -3.8}, "H 1s": {"electrons_per_atom": 0.4, "centre_eV": -4.76, "lower_mark_eV": -5.0, "upper_mark_eV": -4.4}, "Cl 3p": {"electrons_per_atom": 5.4, "centre_eV": -1.42, "lower_mark_eV": -4.3, "upper_mark_eV": -0.3}}, "shares_within_0.3_eV_of_the_valence_band_top_percent": {"Cl 3p": 99}, "shares_within_0.3_eV_of_the_conduction_band_bottom_percent": {"Cl 3p": 62, "Sb 5s": 33, "the rest": 4}, "shares_of_the_highest_filled_state_percent": {"Cl 3p": 100}, "shares_of_the_lowest_empty_state_percent": {"Cl 3p": 59, "Sb 5s": 32, "the rest": 9}}, "structure": {"cell": {"a": 6.291, "b": 6.366, "c": 8.009, "alpha": 75.46, "beta": 82.4, "gamma": 81.78}, "sites": [["Cs", "1a", 0, 0, 0], ["Sb", "1g", 0, 0.5, 0.5], ["H", "2i", 0.3918, 0.1917, 0.2722], ["Cl", "2i", 0.1089, 0.5453, 0.7629], ["Cl", "2i", 0.2154, 0.1492, 0.5417], ["Cl", "2i", 0.3016, 0.6706, 0.3413], ["Cl", "2i", 0.4527, 0.2182, 0.1073]], "relaxed_in": "r²SCAN+rVV10", "starting_structure": "a calculated one from the Alexandria database"}, "ground_state": {"method": "r²SCAN+rVV10", "program": "our DFT code", "energy_above_hull_meV_per_atom": 10, "magnetic_order": "none"}, "notes_on_the_results": {"notes": ["Part of Sb 5p lies far down, among the s bands, which pull its lower mark down to −14.1 eV, and can pull its centre too, which comes out at −6.96 eV, so neither is given as a value.", "The highest energy at which Cs 5p holds most of the states is −5.64 eV, and the next band begins 0.65 eV above that."]}, "run_times": {"this_property": ["Our DFT code, r²SCAN+rVV10 single point with density of states (12 atoms, 4×4×4 k-mesh, 648-point k-mesh for the density of states): 25 s on 16 vCPUs (AMD EPYC)."]}}